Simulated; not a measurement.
{"formula": "Hf8ON2", "space_group": "C2/m", "property": "optical response and colour of a metal", "method": {"name": "r²SCAN", "program": "dft", "known_error": "In our tests on 21 metals, its reflectance near 633 nm missed the measured one by 4 percentage points in the median, but by 19 to 28 in copper, TiN and AuAl₂, and in an earlier test by 38 in VN."}, "notes": ["The spectrum is that of independent particles, without local fields or spin–orbit coupling. The free electrons' damping isn't calculated, but taken as 0.1 eV. The transitions between bands are smeared by 0.1 eV, and their lifetimes, which would smooth peaks and dips, are left out.", "A reflectance is a flat surface's at normal incidence, and the colour is that of its mirror reflection in daylight. They and ε are means over polarisations. The film is free-standing and has that mean ε, and the sunlight is AM1.5G. The sphere is far smaller than the wavelength, and a value for a range is a mean over photon energy.", "The lowest plasmon is taken as the first energy at which ε₁ rises through zero with an ε₂ under 2, or under 5 if that zero is sharp. The strongest peak of energy loss can lie far higher. Over 8 eV ε₁ often grazes zero, so the plasmon can be many eV wide, and another zero could have counted. Its energy hasn't been tested against measurement."], "structure": {"cell": {"a": 10.079, "b": 7.569, "c": 4.828, "beta": 91.14}, "sites": [["Hf", "4i", 0.1735, 0, 0.7336], ["Hf", "4i", 0.3873, 0, 0.2465], ["Hf", "8j", 0.1065, 0.2142, 0.2397], ["O", "2a", 0, 0, 0], ["N", "4i", 0.3868, 0, 0.7403]], "relaxed_in": "r²SCAN", "starting_structure": "a calculated one from the Alexandria database"}, "values": {"unscreened_plasma_energy_of_free_electrons_eV": 2.52, "least_unscreened_plasma_energy_over_polarisations_eV": 2.44, "polarisation_of_plasmon_and_onset": "none, as they are those of the mean ε", "lowest_plasmon_eV": 17.92, "interband_onset_eV": null, "reflectance_percent": {"450 nm": 45, "550 nm": 46, "633 nm": 47, "650 nm": 48}, "permittivity_at_633_nm": {"ε1": 2.9, "ε2": 16}, "interband_ε2": {"0.5 eV": 41, "0.75 eV": 37, "1 eV": 29, "1.25 eV": 24, "1.5 eV": 19, "2 eV": 16, "3 eV": 13, "5 eV": 7.6}, "colour_CIELAB": {"L*": 74, "a*": 0, "b*": 2, "C*": 2}, "sunlight_absorbed_by_an_opaque_piece_percent": 48, "daylight_through_a_10_nm_film_percent": 29, "width_of_hyperbolic_range_eV": 0.0, "absorption_of_a_small_sphere_in_water_um2_per_um3": {"400 to 700 nm": 16, "700 to 1350 nm": 6.1}, "mean_interband_ε2_from_800_to_2500_nm": 29}, "ground_state": {"method": "r²SCAN", "program": "dft", "energy_above_hull_meV_per_atom": 31, "magnetic_order": "none"}, "notes_on_the_results": {"notes": ["The free electrons' plasma energy is 2.52 eV (2.6 at 21° from a, 2.5 at 22° from c and 2.4 along b). The mean ε₁ first rises through zero at 0.62 eV, but with an ε₂ of 39 that is too damped to count as a plasmon. The lowest zero that is sharp, or has little loss, is the plasmon at 17.92 eV.", "The mean ε₂ of the transitions between bands is already over 1 at 0.3 eV, the lowest energy that is looked at, so no onset is given. A clear window, in which it stays under 1 just above the plasmon, is looked for only where the plasmon lies under 5 eV.", "At 633 nm, depending on the polarisation, the reflectance runs from 44 to 52%, a contrast of 8 points.", "The absorption of a small sphere of it in water has no strong, clear peak between 0.5 and 5 eV, but rises to 54 μm² per μm³ by 5 eV. The sphere's plasmon needs ε₁ near −3.5 and a small ε₂.", "From 6.81 eV to 7.89 eV, ε₁ is negative for one polarisation and positive for another, and that is the widest of several such stretches. But to count as hyperbolic it has to be larger in size than ε₂ in both, and no such range is 0.05 eV wide. Within that stretch it comes nearest at 7.52 eV, where ε is −0.78 + 6.6i at 6° from c and 0.72 + 6.2i nearly perpendicular to the bc plane."]}, "run_times": {"this_property": ["r²SCAN single point with independent-particle optics (11 atoms, 336 k-points, 95 empty bands): 69 min on 16 vCPUs (AMD EPYC)."]}}